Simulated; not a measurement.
{"formula": "EuOsGeSi", "space_group": "P2_1/m", "property": "band gap", "method": {"name": "HSE06, without phonons or spin–orbit coupling", "program": "dft", "known_error": "In our tests HSE06 closed several narrow gaps, of up to 0.3 eV, and an optical one of 0.75 eV. A zero can also be false where the real crystal has a lower symmetry."}, "notes": ["The remaining notes are on the crystal's structure and ground state.", "r²SCAN puts Eu's filled 4f levels too high, which narrows the gap of a compound of divalent Eu or closes it, and its volume can be 5% too small. It also binds trivalent Eu too weakly, by about 0.6 eV for each Eu atom beyond its usual error, in our test against measurement.", "r²SCAN can choose the wrong magnetic order in a metal."], "caution": "The crystal's structure or ground state is in some doubt; see the notes after the results.", "structure": {"cell": {"a": 4.532, "b": 4.14, "c": 8.389, "beta": 102.05}, "sites": [["Eu", "2e", 0.0893, 0.25, 0.2011], ["Os", "2e", 0.3792, 0.25, 0.6061], ["Ge", "2e", 0.4509, 0.25, 0.9028], ["Si", "2e", 0.8335, 0.25, 0.5038]], "relaxed_in": "r²SCAN", "starting_structure": "a guess, made by putting other elements into another crystal's structure, and relaxing or resizing it with learned potentials"}, "values": {"band_gap_eV": 0.0}, "ground_state": {"method": "r²SCAN", "program": "dft", "energy_above_hull_meV_per_atom": 0, "band_gap_eV": 0.0, "band_gap_with_spin_orbit_eV": 0.0, "magnetic_order": "antiferromagnetic"}, "notes_on_the_results": {"notes": ["The remaining notes are on the crystal's structure and ground state.", "Spin–orbit coupling takes the ground state's density of states at the Fermi level from 0.64 to 0.90 per eV per atom. So large a change may come from a sharp peak, and is then unreliable."]}, "run_times": {"this_property": ["HSE06 single point with band energies, 2 runs (16 atoms, 48 k-points, bands at 9 k-points, spin-polarised): 1.9 to 2.5 min each on 16 vCPUs (Intel Xeon).", "PBEsol+U single point, 2 runs (16 atoms, 12 k-points, spin-polarised): 13 s each on 4 vCPUs (Intel Xeon).", "PBEsol+U search for the lowest filling of the orbitals (16 atoms, 12 k-points, spin-polarised, light settings): 78 s on 4 vCPUs (Intel Xeon).", "Together these used 76 vCPU-minutes."]}}